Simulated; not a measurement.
{"formula": "CaLaCuSeS2", "space_group": "Cmcm", "property": "large polarons", "method": {"name": "r²SCAN, by Fröhlich's model and Feynman's solution of it, from the band masses, the Born charges and the vibrations at Γ", "program": "dft", "known_error": "In our tests on six simple semiconductors and halides, the electrons' coupling lay within 20% of the value that follows from measurements in five (listed by Devreese, arXiv:cond-mat/0004497) and was half of it in CuCl (whose measured phonon we took from memory), and holes, edges of d or f bands and compounds of Pb, Bi or Po weren't tested."}, "notes": ["Spin–orbit coupling is left out. Where an edge is made of the levels of Se, other than s levels, it can change that carrier's mass severalfold, and the other values change with the mass.", "Masses are in electron masses, at the polar phonons' energy from each band edge, and α is the Fröhlich coupling. The model leaves out short-range forces, which can trap a carrier whatever its α.", "Here k is in the reciprocal vectors of the cell that is given.", "The remaining notes are on the crystal's structure and ground state.", "r²SCAN puts Cu's and Ag's filled d levels too high, so such a compound's gap is typically 0.6 to 1.1 eV too narrow, and can close."], "values": {"electron_frohlich_coupling": 2.05, "electron_polaron_binding_meV": 66, "electron_polaron_mass_m_e": 1.4, "hole_frohlich_coupling": 2.62, "hole_polaron_binding_meV": 85, "hole_polaron_mass_m_e": null, "mean_longitudinal_polar_phonon_meV": 32}, "structure": {"cell": {"a": 3.995, "b": 12.838, "c": 11.2}, "sites": [["Ca", "4c", 0, 0.2326, 0.25], ["La", "4a", 0, 0, 0], ["Cu", "4c", 0, 0.5244, 0.25], ["Se", "4c", 0, 0.9072, 0.25], ["S", "8f", 0, 0.3611, 0.5911]], "relaxed_in": "r²SCAN", "starting_structure": "a calculated one from the Open Quantum Materials Database"}, "ground_state": {"method": "r²SCAN", "program": "dft", "energy_above_hull_meV_per_atom": 69, "magnetic_order": "none"}, "notes_on_the_results": {"notes": ["ε∞ is 6.23 and ε₀ is 14.7, and 1/ε∞ − 1/ε₀, as a mean over directions, is 0.0924. The longitudinal polar modes that screen most lie between 22 and 38 meV.", "Electrons, at the zone-boundary point k = (0, 1, 0): the conductivity mass is 0.89, and α uses ⟨√m⟩² = 1.1. Summed over the polar modes, α is 2.05, and with a mean phonon of 31 meV the length √(ħ/2mω) is 10.5 Å. The polaron is bound by 66.0 meV, and its mass is 1.4. With the band's anisotropy, the coupling adds to the polaron's mass, to first order, as α = 2.39 would in a round band. By direction and band, the masses run from about 0.48 to 2.8 or more, so one mass stands for them only roughly.", "Holes, at Γ: the conductivity mass is 1.3, and α uses ⟨√m⟩² = 1.8, over 2 bands. Summed over the polar modes, α is 2.62, and with a mean phonon of 31 meV the length √(ħ/2mω) is 8.3 Å. The polaron is bound by 84.9 meV, and its mass is 3.1. With the band's anisotropy, the coupling adds to the polaron's mass, to first order, as α = 3.89 would in a round band. The bands' mixing, which is left out, would make the polaron heavier. By direction and band, the masses run from about 0.52 to 58 or more, so one mass stands for them only roughly. Many carriers would lie further from the edge than the band was followed, so the conductivity mass and the polaron's mass are rough. The band is no ellipsoid, and by a rough estimate its warping could change the polaron's mass by over a fifth. So the polaron's mass counts as no value. At 0.49 Å⁻¹ from this edge the band is still within 0.02 eV of it, so these carriers' values are rough.", "Each band within 0.12 eV of an edge is calculated out to 0.4 Å⁻¹ from it, and interpolated smoothly between the calculated directions. The conductivity mass is from the carriers' mean squared speed in those bands, by Boltzmann's weights. Their kT is set to two fifths of the phonons' energy, so that a parabolic band's current would be carried at that energy.", "For the coupling and the range of masses, a band is taken as a parabola in each direction, which understates α and the polaron's mass where it flattens further out. Where it doesn't reach the phonons' energy, the parabola is fitted where it comes nearest to that, and is rough. In the coupling, a split-off band counts by its Boltzmann factor at 300 K, or is left out if it's over 0.04 eV away and flat in some direction. A polaron's mass is the conductivity mass times the factor that Feynman's whole solution gives for the ellipsoid that best fits its band."]}, "run_times": {"this_property": ["r²SCAN DFPT Γ-point phonons, permittivity and Born charges with their ground state (12 atoms, 81 k-points, further k-points of its own for the field's response): 1.9 min on 16 vCPUs (Intel Xeon).", "r²SCAN single point with band energies, 2 runs (12 atoms, 40 k-points, bands at 56 k-points): 37 to 49 s each on 4 vCPUs (Intel Xeon).", "r²SCAN single point with band energies (12 atoms, 40 k-points, bands at 169 k-points): 57 s on 4 vCPUs (Intel Xeon).", "Together these used 39 vCPU-minutes."]}}